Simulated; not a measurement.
{"property": "energy of a planar fault", "host": "Ti", "host_structure": "hcp", "fault": "I2 stacking fault on (0 0 0 1)", "condition": "−2% of biaxial strain", "series": ["The I2 stacking fault on (0 0 0 1) in hcp Ti, by biaxial strain"], "definition": "The energy is the excess over the perfect crystal, for each unit of the fault's area. The strain lies in the fault's plane, and the crystal is free along the normal.", "method": "r²SCAN, with plane waves and PAW, in a periodic cell of 10 atoms with no vacuum, and one fault in its 24 Å. The stacking defines the structure, so none was searched for. The atoms and the cell relaxed along the normal, keeping the threefold symmetry. The plane waves faded out smoothly about a cutoff of 360 eV, with Gaussian smearing of 0.2 eV, and energies are taken to zero width. It was relaxed on 21×21×3 (generalised) k-points, and its energy is on 39×39×6 (generalised). The DFT code's search for lower electronic states ran on each final structure, and included magnetic ones. PBEsol, RPBE and LDA repeated it as single points on r²SCAN's structures, at 330, 330 and 330 eV. The structures were scaled by 0.989 for PBEsol, 1.011 for RPBE and 0.976 for LDA, which brings the pure host to that functional's own volume. There is no spin–orbit coupling, and no vibration or temperature. Neighbours are listed out to 3.51 Å, or to 1.22 times the nearest one's distance if that is more.", "known_errors": "Against measured intrinsic faults in eight fcc metals, three of them from compilations, the median error was 7% (11 mJ/m²) in r²SCAN, 9% in PBEsol and 21% in RPBE. Other stackings weren't checked, nor any hcp metal but Co. Cells half as long again moved 14 faults' energies by 1.2 mJ/m² (0.5%) on average, and at most by 9 (2.5%). A metal's expansion is an estimate, corrected by the finer mesh's stress and a guessed stiffness, and can differ by 0.05 Å from its relaxed structure's. The effect of strain or of carriers hasn't been checked against measurements.", "fault_energy_mJ_per_m2": {"r2SCAN": 331, "PBEsol": 312, "RPBE": 285, "LDA": 318}, "agreement": "The methods agree on the sign. They span 46, or 15% of their mean size.", "at_the_fault_r2SCAN": {"energy_for_each_cell_of_the_plane_meV": 148.2, "area_of_that_cell_ang2": 7.17, "on_the_coarser_mesh_mJ_per_m2": 331, "expansion_along_the_normal_ang": 0.07, "layers_by_cubic_or_hexagonal_stacking": "hhhhcchhhh", "nearest_inequivalent_atoms": [{"element": "Ti", "height_ang": -3.56, "stacking": "hexagonal", "neighbours_ang": "6 Ti at 2.877, 6 Ti at 2.896"}, {"element": "Ti", "height_ang": -1.19, "stacking": "cubic", "neighbours_ang": "6 Ti at 2.877, 6 Ti at 2.896"}]}, "perfect_crystal_r2SCAN": {"space_group": "P6_3/mmc (194)", "unstrained_cell_to_which_the_indices_refer": {"a_ang": 2.936, "b_ang": 2.936, "c_ang": 4.639, "alpha": 90.0, "beta": 90.0, "gamma": 120.0}, "bulk_modulus_at_fixed_shape_and_sites_GPa": 117, "stress_xx_yy_zz_GPa_tension_positive": [-4.6, -4.6, 0.0], "atoms": [{"element": "Ti", "neighbours_ang": "6 Ti at 2.877, 6 Ti at 2.883"}]}, "structure_r2SCAN": {"space_group": "R-3m (166)", "cell_ang": [[2.877, 0.0, 0.0], [1.439, 2.492, 0.0], [-1.439, -0.831, 23.63]], "atoms_ang": ["Ti 0.000 0.000 -0.035", "Ti 2.877 1.661 2.323", "Ti 0.000 0.000 4.673", "Ti 2.877 1.661 7.044", "Ti 0.000 0.000 9.416", "Ti 1.439 0.831 11.787", "Ti 2.877 1.661 14.160", "Ti 1.439 0.831 16.531", "Ti 2.877 1.661 18.880", "Ti 1.439 0.831 21.239"]}, "run_times": ["r²SCAN relaxation of the perfect crystal, in the DFT code (2 atoms): 17 s on 8 vCPUs (AMD EPYC).", "r²SCAN relaxation of a fault, with single points of it and of the perfect crystal, in the DFT code (10 atoms): 547 s on 16 vCPUs (Intel Xeon).", "PBEsol search for the perfect crystal's volume, in the DFT code (2 atoms): 5 s on 8 vCPUs (AMD EPYC).", "PBEsol single points on r²SCAN's structures, in the DFT code (10 atoms): 115 s on 16 vCPUs (Intel Xeon).", "RPBE search for the perfect crystal's volume, in the DFT code (2 atoms): 7 s on 8 vCPUs (AMD EPYC).", "RPBE single points on r²SCAN's structures, in the DFT code (10 atoms): 59 s on 16 vCPUs (AMD EPYC).", "LDA search for the perfect crystal's volume, in the DFT code (2 atoms): 5 s on 8 vCPUs (AMD EPYC).", "LDA single points on r²SCAN's structures, in the DFT code (10 atoms): 105 s on 16 vCPUs (Intel Xeon 6975P-C)."]}